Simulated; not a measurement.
{"formula": "Mg30CoVO32", "space_group": "P4/mmm", "property": "band gap", "method": {"name": "HSE06, without phonons or spin–orbit coupling", "program": "dft", "known_error": "In our tests on 44 magnetic insulators of 3d metals, HSE06 missed the measured gap, mostly an edge of absorption, by 0.7 eV on average, and was usually too wide."}, "notes": ["Whether the gap is direct is left open, since the calculated cell is nearly 32 copies of a smaller one, whose bands it folds together.", "HSE06 can hold up moments and open a false gap in a compound that is really a metal, as many with one d electron or a mixed valence are.", "The remaining notes are on the crystal's structure and ground state.", "r²SCAN+U can choose the wrong magnetic order, or give one to a crystal that really has none."], "caution": "The crystal's structure or ground state is in some doubt; see the notes after the results.", "structure": {"cell": {"a": 8.424, "c": 8.42}, "sites": [["Mg", "1a", 0, 0, 0], ["Mg", "1b", 0, 0, 0.5], ["Mg", "2e", 0, 0.5, 0.5], ["Mg", "2f", 0, 0.5, 0], ["Mg", "4j", 0.2502, 0.2502, 0], ["Mg", "4k", 0.2496, 0.2496, 0.5], ["Mg", "8s", 0.25, 0, 0.2499], ["Mg", "8t", 0.2494, 0.5, 0.2493], ["Co", "1c", 0.5, 0.5, 0], ["V", "1d", 0.5, 0.5, 0.5], ["O", "2g", 0, 0, 0.25], ["O", "2h", 0.5, 0.5, 0.2479], ["O", "4i", 0, 0.5, 0.2499], ["O", "4l", 0.2496, 0, 0], ["O", "4m", 0.2495, 0, 0.5], ["O", "4n", 0.246, 0.5, 0], ["O", "4o", 0.2457, 0.5, 0.5], ["O", "8r", 0.2504, 0.2504, 0.25]], "relaxed_in": "r²SCAN+U (U = 2.3 eV on Co and 1 eV on V)", "starting_structure": "a calculated one from the Materials Project"}, "values": {"band_gap_eV": 2.46, "gap_type": null, "least_direct_gap_eV": null, "sizes_of_the_largest_moments_within_atomic_spheres_μB": {"Co": 2.6, "V": 2.2}}, "ground_state": {"method": "r²SCAN+U", "program": "dft", "energy_above_hull_meV_per_atom": 18, "band_gap_eV": 1.29, "magnetic_order": "ferrimagnetic"}, "notes_on_the_results": {"notes": ["The remaining notes are on the crystal's structure and ground state.", "The lowest calculated mixture of competing phases rests on the fitted energy of Co, with which that metal's compounds are usually off by 0.1 eV for each of its atoms, and seldom by over 0.3. Alloys and other metal-rich compounds of Co are left out in r²SCAN+U, and one of them might lower the mixture."]}, "run_times": {"this_property": ["HSE06 single point with band energies (64 atoms, 12 k-points, bands at 6 k-points, spin-polarised): 2.4 min on 32 vCPUs (AMD EPYC)."]}}